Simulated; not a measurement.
{"material": "amorphous Sc₂O₃", "defect": "Ge in place of Sc", "method": "These results are calculated by density functional theory, in the hybrid HSE06 unless a key names another functional. The film is modelled by 6 periodic cells, with no surface, which were chosen from 11 for a low energy and a wide gap. First the learned potential PET-MAD-S 1.6 quenched them from the melt at about 300 K/ps, with springs to keep hot anions from pairing. r²SCAN then aged each by keeping whichever of over 100 local disturbances lowered it, and r²SCAN+rVV10 relaxed it to zero stress. Plain r²SCAN then relaxed its atoms once more. Each site is a random Sc atom of a cell. The film only relaxes about the defect, and isn't melted or annealed with it, so an impurity that was there during growth may be bonded otherwise. Our plane-wave PAW DFT code relaxed each charge at fixed volume and spin, first in r²SCAN (500 eV) from distorted starts and from the neighbouring charges' structures, and then in HSE06 (450 eV) from the best of those, at Γ. Spin–orbit coupling and zero-point motion are left out. Charged cells have Kumagai and Oba's correction, and vertical levels that of Gake et al., both in our own code, with the film's dielectric constants from perturbation theory in r²SCAN, at Γ in one to three of its cells.", "known_error": "In our tests, mostly on vacancies, H and main-group guests in oxides and nitrides, a site's thermodynamic level in HSE06 moved by 0.05 eV in VASP at the same structures (root mean square), by 0.2 in a cell four times as large, and by 0.2 with 60% more starts, which moved a mean of six sites by 0.1. Most hardly moved, and a few by 1 eV or more. Those starts moved HSE06's vertical levels by 0.4 eV, and formation energies in both HSE06 and r²SCAN by 0.2, apart from two sites in Si₃N₄. Where we compared them, HSE06's gaps of such cells lay from about 1.5 eV under measured ones (SiO₂ and AlN) to about 1 over (Nb₂O₅), so whether a level near an edge is in a real film's gap isn't settled.", "check_against_measurements": "In HSE06, eleven vertical levels in amorphous oxides were 0.9 eV from measured absorption, photoemission and detrapping energies (root mean square), which misses our bar of 0.6, though an absorption also has the attraction that these leave out. The error in a change was 1.2 eV, against 2.1 for predicting none. HSE06's thermodynamic levels in two silicate glasses failed against redox potentials in melts: under 80% of pairs were in order, and changes were worse than predicting none. A melt compensates each charge and these cells don't, and the errors follow the defect's charge, by about 1 eV for each unit.", "definitions": "A level is the Fermi level at which two relaxed charges are equal in energy, whatever barrier lies between them. A vertical level keeps the atoms of its first charge, and has no attraction between electron and hole. Each method's edges are its own highest filled and lowest empty levels of the same cell with nothing added. They can be tail states, and they and the film's own traps can lie on the miscoordinated atoms that a fast quench leaves. U is the level at which a charge gains an electron less that at which it loses one. It is given only at sites where every carrier is on or beside the defect, and the spin on the Ge changes in both steps with no bond between anions made or broken, so its mean needn't be the difference of the mean levels. A carrier counts as spread if under about half of it lies in a sphere of 15 atoms' volume. So small a cell can't hold a shallow, hydrogen-like state. A state with no unpaired electron is spin-restricted. Each method has its own state of each charge, which is the lowest that it found, except that one with a spread carrier has to be 0.7 eV lower to count, and one with a carrier trapped elsewhere 0.5 eV. Charges that weren't tried can be lower, as the film itself can trap further carriers. A bond is any contact within 0.45 Å of the covalent radii's sum that no third atom bridges at over 80°. Formation energies have the Fermi level at the method's own valence edge, and exchange atoms with Ge and hcp Sc. They leave out what the glass itself gained, where undoing the defect shows a gain. If the Ge held all the change, its formal valence would be the charge plus 3. An atom's spin or share is that in its Voronoi cell.", "charges_tried": ["+1", "0", "−1"], "site": "1 of 6", "place_angstrom": [9.07, 3.46, 10.37], "bonds_of_the_Sc_that_was_there_in_r2scan": "O at 2.02, O at 2.05, O at 2.07, O at 2.08, O at 2.22, O at 2.23 Å", "the_host_cells_atoms_by_number_of_bonds_in_r2scan": {"O": {"3": 4, "4": 51, "5": 8}, "Sc": {"5": 5, "6": 28, "7": 9}}, "structure_before_relaxing_made_from_the_r2scan_host": {"lattice_angstrom": [[10.587, -0.174, -0.213], [-0.176, 10.63, -0.289], [-0.214, -0.291, 10.99]], "positions_angstrom": {"O1": [7.48, 3.01, 3.2], "O2": [3.32, 0.96, 7.5], "O3": [-0.55, 3.0, 2.89], "O4": [5.88, 6.0, 7.72], "O5": [9.11, 4.94, 4.16], "O6": [10.63, 7.21, -0.68], "O7": [1.96, 3.74, 3.18], "O8": [6.01, 0.62, 4.4], "O9": [0.87, 6.06, 4.44], "O10": [5.99, 0.37, 7.21], "O11": [0.23, 1.88, 7.98], "O12": [7.01, 1.21, 1.12], "O13": [8.42, 7.66, 8.18], "O14": [2.43, 4.16, 0.59], "O15": [3.97, 6.04, 3.98], "O16": [9.09, 2.67, 5.72], "O17": [1.48, 0.94, 2.59], "O18": [4.4, 0.67, 1.98], "O19": [3.49, 9.2, 10.51], "O20": [4.55, 3.31, 3.71], "O21": [0.5, -0.66, 5.64], "O22": [2.6, 6.56, 9.96], "O23": [5.33, 4.01, 9.64], "O24": [2.89, 8.97, 2.22], "O25": [9.31, 7.38, 5.75], "O26": [5.19, 6.77, 10.14], "O27": [-0.22, 4.79, 1.1], "O28": [3.44, 3.02, 5.84], "O29": [7.9, 5.2, 9.62], "O30": [2.44, 8.06, 5.37], "O31": [6.29, 8.31, 6.71], "O32": [7.9, 6.44, 2.11], "O33": [9.21, 9.9, 1.28], "O34": [9.3, -0.58, 9.27], "O35": [10.46, 4.31, 9.16], "O36": [2.51, 6.45, 1.64], "O37": [7.63, 8.29, 3.86], "O38": [5.74, 8.94, 1.67], "O39": [5.2, 6.13, 1.6], "O40": [1.0, 9.9, 7.99], "O41": [2.87, 3.74, 8.76], "O42": [10.04, 1.95, 0.08], "O43": [3.47, 8.77, 7.67], "O44": [2.17, 1.66, -0.06], "O45": [3.41, 0.31, 4.92], "O46": [8.41, 10.31, 6.4], "O47": [7.67, 4.02, 0.64], "O48": [0.85, 4.42, 6.59], "O49": [7.68, 2.36, 9.05], "O50": [4.76, 1.13, 10.14], "O51": [6.19, 9.74, 9.3], "O52": [3.43, 5.86, 6.79], "O53": [4.94, 3.3, 1.1], "O54": [5.1, 8.5, 4.46], "O55": [0.17, 8.19, 3.0], "O56": [0.59, 7.31, 7.88], "O57": [0.76, 9.56, 10.6], "O58": [7.57, 7.7, 10.86], "O59": [9.23, 0.4, 3.84], "O60": [1.06, 2.11, 5.28], "O61": [6.05, 3.31, 6.33], "O62": [6.46, 5.66, 4.92], "O63": [8.41, 4.9, 7.05], "Sc64": [0.43, 0.69, 9.72], "Sc65": [6.79, 9.69, 5.19], "Sc66": [2.12, 2.69, 7.25], "Sc67": [1.84, 8.38, 9.21], "Sc68": [9.62, 8.96, -0.51], "Sc69": [0.35, 4.0, 4.53], "Sc70": [4.34, 7.64, 6.19], "Sc71": [6.87, 6.0, 0.25], "Sc72": [2.42, 10.6, 0.84], "Sc73": [7.63, 3.8, 5.05], "Sc74": [2.07, 7.37, 3.38], "Sc75": [7.68, 0.33, 8.44], "Sc76": [1.48, 6.38, 6.34], "Sc77": [4.59, -0.18, 8.61], "Sc78": [3.7, 4.7, 2.22], "Sc79": [9.48, 6.92, 3.88], "Sc80": [7.75, 8.57, 1.82], "Sc81": [3.38, 2.72, 10.42], "Sc82": [9.91, 3.48, 7.35], "Sc83": [4.92, 1.54, 5.99], "Sc84": [3.99, 7.6, 0.64], "Sc85": [2.63, 2.05, 4.07], "Sc86": [4.37, 9.93, 3.23], "Sc87": [5.88, 6.88, 3.39], "Sc88": [9.96, 0.89, 5.66], "Sc89": [6.76, 4.19, 8.17], "Sc90": [5.75, 2.14, 2.66], "Sc91": [8.86, 1.32, 2.06], "Sc92": [9.84, 8.84, 7.05], "Sc93": [1.0, 2.92, 1.47], "Sc94": [9.56, 6.1, 8.72], "Sc95": [1.3, 5.83, 0.1], "Sc96": [4.56, 4.62, 5.35], "Sc97": [8.75, 4.43, 2.25], "Sc98": [5.46, 10.43, 0.2], "Sc99": [2.15, 9.95, 6.21], "Sc100": [6.19, 2.47, 10.73], "Sc101": [4.03, 5.48, 8.83], "Sc102": [7.51, 6.69, 6.39], "Sc103": [6.52, 7.75, 8.96], "Sc104": [0.09, 10.14, 3.21], "Ge105": [9.07, 3.46, 10.37]}}, "gap_in_hse06_ev": 5.59, "gap_in_r2scan_ev": 4.3, "levels": [{"charges": "+1/0", "above_valence_edge_in_hse06_ev": 4.28, "below_conduction_edge_in_hse06_ev": 1.31, "above_valence_edge_in_r2scan_ev": 3.49}, {"charges": "0/−1", "above_valence_edge_in_hse06_ev": 2.93, "below_conduction_edge_in_hse06_ev": 2.66, "above_valence_edge_in_r2scan_ev": 2.17}, {"charges": "+1/−1", "above_valence_edge_in_hse06_ev": 3.6, "below_conduction_edge_in_hse06_ev": 1.99, "above_valence_edge_in_r2scan_ev": 2.83}], "vertical_levels": [{"from_charge": "0", "to_charge": "+1", "above_valence_edge_in_hse06_ev": 2.02, "below_conduction_edge_in_hse06_ev": 3.57}, {"from_charge": "0", "to_charge": "−1", "above_valence_edge_in_hse06_ev": 4.64, "below_conduction_edge_in_hse06_ev": 0.95}, {"from_charge": "−1", "to_charge": "0", "above_valence_edge_in_hse06_ev": 1.33, "below_conduction_edge_in_hse06_ev": 4.26}], "u_by_charge_in_hse06_ev": {"0": -1.35}, "gained_by_the_glass_itself_in_hse06_ev": 0.02, "states_in_hse06": [{"charge": "+1", "unpaired_electrons": 0, "lowest_of_the_charges_tried_at_fermi_levels": "below 3.60 eV", "formation_energy_in_r2scan_ev": 3.04, "correction_included_in_hse06_ev": 0.07, "bonds_of_the_added_Ge": "O at 1.76, O at 1.78, O at 1.83, O at 1.93, O at 1.99 Å", "unpaired_electrons_tried_in_either_method": [0], "starts": {"HSE06": 2, "r²SCAN": 7}, "largest_force_ev_per_angstrom": 0.019, "relaxed_positions_of_atoms_that_moved_over_0.15_angstrom": {"O4": [5.67, 6.02, 7.58], "O6": [10.48, 7.13, -0.58], "O16": [8.96, 2.59, 5.75], "O23": [5.26, 3.93, 9.53], "O25": [9.52, 7.27, 5.73], "O27": [-0.23, 4.64, 1.01], "O29": [7.56, 5.64, 9.44], "O35": [10.08, 4.22, 9.22], "O37": [7.64, 8.15, 4.01], "O42": [10.13, 2.04, -0.18], "O47": [7.87, 4.08, 0.36], "O49": [7.87, 2.48, 9.09], "O59": [9.13, 0.28, 4.01], "Sc82": [9.76, 3.43, 7.34], "Sc89": [6.68, 4.32, 8.12], "Sc91": [8.65, 1.3, 2.41], "Sc102": [7.58, 6.77, 6.23], "Ge105": [9.14, 3.28, 10.4]}}, {"charge": "0", "unpaired_electrons": 1, "carriers": "on or beside the defect", "formation_energy_in_r2scan_ev": 6.53, "bonds_of_the_added_Ge": "O at 1.80, O at 1.85, O at 1.95, O at 1.97 Å", "atoms_with_most_spin": [{"atom": "Ge105", "spin": 0.39}, {"atom": "O35", "spin": 0.2, "from_the_added_atom_angstrom": 2.0, "bonds": "Ge at 1.97, Sc at 2.08, Sc at 2.10, Sc at 2.25 Å"}], "unpaired_electrons_tried_in_either_method": [1], "starts": {"HSE06": 1, "r²SCAN": 14}, "largest_force_ev_per_angstrom": 0.015, "relaxed_positions_of_atoms_that_moved_over_0.15_angstrom": {"O29": [7.64, 5.59, 9.59], "O32": [7.78, 6.34, 1.99], "O33": [9.19, 9.97, 1.42], "O35": [10.53, 4.45, 9.22], "O42": [10.19, 2.15, -0.21], "O47": [7.84, 3.91, 0.43], "O49": [7.37, 2.17, 8.9], "O58": [7.59, 7.99, 10.82], "O59": [9.17, 0.39, 4.04], "Sc68": [9.66, 9.11, -0.41], "Sc71": [6.6, 5.73, 0.2], "Sc91": [8.64, 1.32, 2.41], "Sc94": [9.46, 6.2, 8.85], "Sc100": [6.28, 2.33, 10.63], "Sc103": [6.6, 7.62, 9.05], "Ge105": [9.28, 3.47, 10.39]}}, {"charge": "−1", "unpaired_electrons": 0, "carriers": "on or beside the defect", "lowest_of_the_charges_tried_at_fermi_levels": "above 3.60 eV", "formation_energy_in_r2scan_ev": 8.7, "correction_included_in_hse06_ev": 0.09, "bonds_of_the_added_Ge": "O at 1.89, O at 1.91, O at 1.94, Sc at 2.93 Å", "unpaired_electrons_tried_in_either_method": [0, 2], "starts": {"HSE06": 2, "r²SCAN": 19}, "largest_force_ev_per_angstrom": 0.014, "relaxed_positions_of_atoms_that_moved_over_0.15_angstrom": {"O4": [5.79, 5.83, 7.65], "O6": [10.54, 7.28, -0.52], "O10": [5.93, 0.18, 7.09], "O16": [9.22, 2.81, 5.76], "O27": [-0.23, 4.66, 0.89], "O29": [7.6, 5.6, 9.64], "O32": [7.79, 6.34, 1.95], "O35": [10.81, 4.73, 9.02], "O47": [7.84, 3.82, 0.44], "O49": [7.23, 2.05, 8.9], "O58": [7.56, 8.08, 10.8], "O63": [8.43, 4.9, 7.22], "Sc68": [9.66, 9.11, -0.42], "Sc71": [6.55, 5.64, 0.21], "Sc75": [7.6, 0.15, 8.39], "Sc82": [10.0, 3.59, 7.56], "Sc94": [9.44, 6.17, 8.91], "Sc100": [6.23, 2.27, 10.65], "Sc103": [6.59, 7.58, 9.08], "Ge105": [9.2, 3.19, 10.35]}}]}